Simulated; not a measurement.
{"formula": "LiMg2AtO6", "space_group": "R3", "property": "refractive index and optical absorption", "method": {"name": "r²SCAN by independent particles, moved to HSE06's gap, without excitons, local fields, phonons or spin–orbit coupling", "program": "dft", "known_error": "In our tests on 54 crystals with direct gaps over 1.2 eV, it missed the refractive index measured below the gap by 3% on average, while Abbe numbers were about a quarter too high, and absorption near the edge was often only half the measured."}, "notes": ["If p, d or f levels of At form a band edge, spin–orbit coupling mixes them, which can brighten a weak or forbidden transition, though not one that parity forbids, and can shrink the spread between polarisations.", "The onsets share the error of HSE06's gap. In our tests on 150 semiconductors to which it gave 1 to 4 eV, HSE06 missed the measured gap by 0.3 eV on average, and was up to about 1 eV too narrow in ionic ones.", "The remaining notes are on the crystal's structure and ground state.", "Nearly all the compounds of At from which the hull is built are copies of like elements' compounds, so a missing competing phase is likelier than usual.", "Spin–orbit coupling, left out unless a result names it, is strong in At. In our r²SCAN tests it raised four astatides' formation energies by 0.2 eV per At atom, lowered KAtF₄'s by as much, and narrowed the astatides' gaps by up to 0.9 eV.", "The gap in r²SCAN is typically 20 to 30% too narrow, by our tests."], "structure": {"cell": {"a": 5.239, "c": 14.302}, "sites": [["Li", "3a", 0, 0, 0], ["Mg", "3a", 0, 0, 0.2217], ["Mg", "3a", 0, 0, 0.7306], ["At", "3a", 0, 0, 0.5293], ["O", "9b", 0.0175, 0.3263, 0.1265], ["O", "9b", 0.0456, 0.6779, 0.286]], "relaxed_in": "r²SCAN", "starting_structure": "a guess, made by putting other elements into another crystal's structure, with its cell estimated from like compounds, by learned potentials and a fit to DFT's volumes"}, "values": {"refractive_index_at_long_wavelengths": 1.96, "electronic_permittivity": 3.85, "refractive_index_at_589_nm": 2.05, "refractive_index_at_589_nm_by_polarisation": {"across c": 2.05, "along c": 2.04}, "birefringence_at_long_wavelengths": 0.011, "birefringence_at_589_nm": 0.006, "abbe_number": 13, "onset_of_direct_absorption_at_1_per_μm_eV": 3.12, "onset_above_band_gap_eV": 0.18, "onset_of_direct_absorption_at_10_per_μm_eV": 3.46, "direct_absorption_at_589_nm_per_μm": 0, "efficiency_of_an_ideal_solar_cell_0.5_μm_thick_by_direct_absorption_percent": 3.2}, "ground_state": {"method": "r²SCAN", "program": "dft", "energy_above_hull_meV_per_atom": 80, "magnetic_order": "none"}, "notes_on_the_results": {"notes": ["Every transition is moved up by 1.10 eV, which makes the least direct gap 3.05 eV, as in HSE06. The band gap in HSE06 is 2.94 eV, and without phonons nothing is absorbed between the two.", "The transition across r²SCAN's least direct gap, at Γ, is weak: its Kane energy 2|p|²/m is 0.26 eV, as a mean over polarisations (0.39 across c and 0.00 along c). That is summed over the 2 transitions within about 0.03 eV of the lowest. The first transition at that point whose mean Kane energy is 1 eV or more lies 0.31 eV higher.", "Some polarisation reaches 1 per μm at 3.09 eV, and at 3.18 eV all of them do, a spread of 0.09 eV. By axis, it is first reached at 3.09 eV across c and 3.18 eV along c.", "Up to 10 eV, the mean ε₂, smoothed by 0.1 eV, has 5 peaks, of which the lowest in energy and the most prominent are 2.9 at 3.7 eV, 2.9 at 4.4 eV, 0.39 at 6.8 eV and 9.9 at 8.6 eV.", "Sunlight (AM1.5G) offers 2.2 mA/cm² above the band gap of 2.94 eV, of which a film 500 nm thick on a mirror, with no reflection at its front, absorbs 1.3 by direct transitions. With only the radiative loss of a perfect absorber with that gap, a film's efficiency would be 3.2%.", "Spin–orbit coupling, which is left out, widens the band gap by 0.05 eV, but hardly changes the least direct one."]}, "run_times": {"this_property": ["HSE06 single point with band energies (10 atoms, 98 k-points, bands at 4 k-points): 65 s on 16 vCPUs (Intel Xeon).", "r²SCAN single point with independent-particle optics, 2 runs (10 atoms, 162 k-points): 26 s (1 k-point for the optics, 15 empty bands) and 16 min (27 empty bands, k·p interpolation between the k-points) on 4 vCPUs (Intel Xeon).", "Together these used 83 vCPU-minutes."]}}